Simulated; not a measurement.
{"stack_from_the_bottom_up": "Mo(110) | about 12 S atoms per nm² | Mo(110)", "subject": "The electrical resistance and the adhesion of a join that holds foreign atoms, such as an etch, a precursor or the air leaves, as at the floor of a via in a chip's wiring.", "series": ["Conductors on both sides of about 12 S atoms per nm² (what changes is the conductor)", "S between two crystals of Mo(110) (what changes is its amount)", "About 12 foreign atoms per nm² between two crystals of Mo(110) (what changes is their element)"], "method": {"structure": "Plane-wave PAW r²SCAN in our DFT code, at 0 K, with a smooth cutoff centred on 450 eV and no spin–orbit coupling. The slab has 86 atoms and 56 Å², with vacuum beyond it and a dipole correction. Its crystals share one plane lattice, at which each bulk was relaxed along the normal. Each lead's outer planes keep that bulk's spacing, and the upper ones move as one block. The rest was relaxed with 14 k-points in the plane and 0.2 eV of Gaussian smearing, without spin.", "search": "The learned potentials PET-MAD-XS and PET-MAD proposed forms, in 1,215 relaxations and short anneals. Those varied each crystal's translation and twin, the foreign atoms' places, and the number of each lead's atoms at its face (by whole formula units), which come from or go to its bulk. 4 of 4 independent searches ended within 0.01 J/m² of PET-MAD's lowest. r²SCAN relaxed 12 forms, and the lowest that kept both leads' crystals whole is given, whose start PET-MAD had put 0.05 J/m² over its own. The faces, their orientation and the repeat were chosen, and the foreign atoms were kept at the join and from forming a gas's molecules, so their loss wasn't tried.", "resistance": "Landauer transmission at zero bias between two semi-infinite perfect crystals, from plane-wave PAW DFT in our DFT code, in r²SCAN, PBEsol and LAK (the meta-GGA of Lebeda, Aschebrock and Kümmel), all on one structure. The junction's potential comes from a slab of 166 atoms, with about 15 Å or more of each crystal, k-points that span 38 Å or more, a Gaussian smearing of 0.1 eV and no search for lower electronic states. Each crystal's potential comes from a bulk run of its own. The plane waves fade out smoothly around 450 eV in r²SCAN, 300 eV in PBEsol and 570 eV in LAK. The conductance per area, G, is averaged over the electrons' energies at 300 K, with the atoms at rest, and is summed over 100 inequivalent k-points in r²SCAN, on a fixed mesh of 14×14. With G₁ and G₂ the perfect crystals' ballistic conductances, the specific resistance is 1/G − (1/G₁ + 1/G₂)/2, a formula that takes the arriving electrons' directions to be randomised. 1 fΩ m² is 10⁻¹⁵ Ω m².", "adhesion": "The work of separation is the least that was found for a cut at the join, with the foreign atoms free to take any place on either face, so a fast crack may need more. The leads' atoms only relax after each such move, though that can rebuild a face. None comes from or goes to the bulk on parting, so the faces keep any vacancies of the join. The potentials relaxed 817 partings, and r²SCAN their best 6. Those came from two independent searches, whose works agreed within 0.01 J/m². They tried other places for the foreign atoms only in cuts that ran among them or within about a plane of the nearest, though then from any depth, and only relaxed the other cuts. Each half keeps the stack's plane lattice, and was shaken and relaxed by r²SCAN, with no other search for reconstructions. The energies are single points with 32 k-points and 0.15 eV of smearing, extrapolated to none, each with a search for lower electronic states, which tries other magnetic orders in r²SCAN only. PBEsol and RPBE use r²SCAN's structures, scaled evenly to their own mean volume of the two leads."}, "checks_and_errors": {"resistance": "This method missed its lab check. On sharp joins of 27 pairs of elemental metals, the main method differed from the resistances measured in cold, mostly sputtered multilayers by a factor of 1.8 on average, with 16 too high, and several off by over threefold. A magnet counted by a quarter of the sum of its two spins' resistances. Without the 4 pairs that mix most in those samples the mean factor was 1.6. Where two pairs' measurements differ by over 75%, it ordered them rightly 83% of the time. Through a layer of h-BN it was many orders of magnitude under the one measurement, whose transferred sheet may not have been in clean contact. We found no usable measurement for a conducting liner, a residue or a compound's join. As a second code, SIESTA with TBtrans repeated 88 of our smaller junctions in PBEsol, on the same structures and by the same formula. Of those, 53 had a liner or residue, and 81 were drawn at random. It gave no result on 2 more. It hadn't finished 2 more. Our DFT code's whole resistance differed from SIESTA's by a median 1.9%, and by at most 17%.", "adhesion": "Works of adhesion missed our lab check, on 12 similar pairs, nearly all with Cu. Clean cells at 0 K differed from the measurements, most of which were made hot, by 99% of their size on average (10 too high).", "our_tests_of_these_stacks": "In 12 stacks, longer leads with refined k-points moved the resistance by under 4%, but by 9% through graphene. In eight, denser k-points moved the work by under 1%. The structure is far less sure. Nearly tied forms have differed twofold in resistance. In ten such joins a repeat of 1.6 to 2 times the area, with nearly the same amount, changed the resistance by a median 11% and by up to 33%. It changed the work by a median 11% and by up to 43%, except that the weakest join's doubled. Those changes include any misses of the searches. In 12 drawn at random, a search of twice the effort from another seed ended over 0.01 J/m² lower twice and higher twice, by up to 0.09 J/m² (about 4% of a typical work). ", "limits": "A join with foreign atoms is in the lowest form that was found with the conductors' faces free to rearrange, and not as a process would leave it. Leads of one conductor are aligned or twinned, so their clean join has no ordinary grain boundary and little or no resistance, whereas two conductors' has its own. The repeat is too small for wide islands. Semilocal functionals can make an oxide or a halide conduct too well."}, "layers_in_r²SCAN": {"lower Mo": {"crystal": "bcc", "surface_cells": 8, "principal_strains_in_the_plane_percent": [0.0, 0.0], "strain_along_the_normal_percent": 0.0}, "S": {"atoms": {"S": 7}, "atoms_per_nm2": 12.5, "range_of_their_heights_A": 2.69}, "upper Mo": {"crystal": "bcc", "surface_cells": 8, "principal_strains_in_the_plane_percent": [0.0, 0.0], "strain_along_the_normal_percent": 0.0, "least_angle_between_its_closest_rows_and_those_of_the_crystal_below_deg": 0}, "the_conductor's_atoms_at_the_join_beyond_two_perfect_faces": -1}, "resistance": {"by_method": {"r²SCAN": {"specific_resistance_fOhm_m2": 2.14, "conductance_per_fOhm_m2": 0.3329, "perfect_crystal's_ballistic_conductance_per_fOhm_m2": 1.16, "percent_of_channels_reflected": 71.2, "change_in_the_resistance_on_every_other_k_point_percent": 2.8}, "PBEsol": {"specific_resistance_fOhm_m2": 1.91, "conductance_per_fOhm_m2": 0.3636, "perfect_crystal's_ballistic_conductance_per_fOhm_m2": 1.19, "percent_of_channels_reflected": 69.6, "change_in_the_resistance_on_every_other_k_point_percent": 1.8}, "LAK": {"specific_resistance_fOhm_m2": 2.41, "conductance_per_fOhm_m2": 0.3027, "perfect_crystal's_ballistic_conductance_per_fOhm_m2": 1.12, "percent_of_channels_reflected": 72.9, "change_in_the_resistance_on_every_other_k_point_percent": 0.7}}, "range_across_methods_as_percent_of_their_mean": 23.0, "what_it_adds_to_a_via_of_10_by_10_nm_in_r²SCAN_ohm": 21.4}, "adhesion": {"the weakest cut": {"work_of_separation_J_m2": {"r²SCAN": 0.61, "PBEsol": 0.98, "RPBE": 0.11}, "S_atoms_on_each_half": {"lower": 4, "upper": 3}, "outer_layers_of_each_relaxed_half_ending_at_its_face": {"lower": "8 Mo / 8 Mo / 4 S", "upper": "8 Mo / 7 Mo + 1 S / 2 S"}, "work_functions_of_the_parted_faces_in_r²SCAN_eV": {"lower half": 5.16, "upper half": 4.97}}}, "the_last_work_in_two_codes_by_r²SCAN_on_the_relaxation's_k_points_J_m2": {"VASP": 0.61, "our DFT code": 0.61}, "other_low_forms": [{"r²SCAN_energy_over_the_given_form_J_m2": 0.045, "the_conductor's_atoms_at_the_join_beyond_two_perfect_faces": 0, "r²SCAN_specific_resistance_fOhm_m2": 1.86}, {"r²SCAN_energy_over_the_given_form_J_m2": 0.091, "the_conductor's_atoms_at_the_join_beyond_two_perfect_faces": -2, "r²SCAN_specific_resistance_fOhm_m2": 1.98}], "with_copper_for_comparison": {"Cu(111) | about 12 S atoms per nm² | Cu(111)": {"specific_resistance_fOhm_m2": {"r²SCAN": 4.55, "PBEsol": 3.68, "LAK": 5.47}, "work_of_separation_J_m2": {"r²SCAN": 0.66, "PBEsol": 0.71, "RPBE": 0.22}, "notes": ["On parting, 2 Cu of the leads moved by over 1 Å (up to 2.3), and the work includes whatever that rebuilding gains."]}}, "bonds_and_charges_in_r²SCAN": {"S": {"its_atoms": {"S": {"atoms": 7, "mean_bader_charge_e": -0.91}}, "their_neighbours": {"S-S": {"shortest_A": 2.89}, "S-Mo": {"shortest_A": 2.35, "within_3.0_A": {"for_each_atom": 4.6, "mean_A": 2.49}}}, "the_leads'_atoms_within_its_range_of_heights": {"Mo": {"atoms": 7, "mean_bader_charge_e": 0.38}}, "the_leads'_atoms_that_it_touches_beyond_that_range": {"Mo": {"atoms": 12, "mean_bader_charge_e": 0.26}}}, "the leads' deeper relaxed planes": {"lower Mo": {"Mo": {"atoms": 16, "mean_bader_charge_e": 0.02}}, "upper Mo": {"Mo": {"atoms": 12, "mean_bader_charge_e": 0.04}}}, "net_bader_charge_e_per_nm2": {"S": -11.3}}, "notes": ["From the bottom up, the repeat's layers of atoms around the S are 8 Mo / 8 Mo / 4 S / 2 S / 7 Mo + 1 S / 8 Mo / 8 Mo, with 2.2, 1.8, 0.7, 1.7, 2.1 and 2.2 Å between their mean heights. One plane there is crossed by no bond of under 3.14 Å between the leads' atoms.", "A small or negative work, as in RPBE, is unsure, since these methods have no long-range dispersion and only r²SCAN relaxed the gap."], "structure": {"about": "The relaxed slab. Its first 16 atoms and its next 16 are perfect crystal, which the lower and the upper lead continue.", "cell_A": [[7.7178, 0.0, 0.0], [2.5726, 7.2764, 0.0], [0.0, 0.0, 36.0]], "atoms_A": [["Mo", 5.145, 3.638, 8.728], ["Mo", 5.145, 6.367, 8.728], ["Mo", 2.573, 1.819, 8.728], ["Mo", 2.573, 4.548, 8.728], ["Mo", 0.0, 0.0, 8.728], ["Mo", 7.718, 2.729, 8.728], ["Mo", 7.718, 5.457, 8.728], ["Mo", 5.145, 0.91, 8.728], ["Mo", 6.432, 4.548, 6.5], ["Mo", 3.859, 0.0, 6.5], ["Mo", 3.859, 2.729, 6.5], ["Mo", 3.859, 5.457, 6.5], ["Mo", 1.286, 0.91, 6.5], ["Mo", 1.286, 3.638, 6.5], ["Mo", 9.004, 6.367, 6.5], ["Mo", 6.432, 1.819, 6.5], ["Mo", 3.592, 0.379, 26.191], ["Mo", 3.592, 3.107, 26.191], ["Mo", 3.592, 5.836, 26.191], ["Mo", 1.02, 1.288, 26.191], ["Mo", 8.737, 4.017, 26.191], ["Mo", 8.737, 6.745, 26.191], ["Mo", 6.165, 2.198, 26.191], ["Mo", 6.165, 4.926, 26.191], ["Mo", 4.879, 6.745, 28.419], ["Mo", 2.306, 2.198, 28.419], ["Mo", 2.306, 4.926, 28.419], ["Mo", 7.451, 0.379, 28.419], ["Mo", 7.451, 3.107, 28.419], ["Mo", 7.451, 5.836, 28.419], ["Mo", 4.879, 1.288, 28.419], ["Mo", 4.879, 4.017, 28.419], ["Mo", 1.257, 0.892, 15.375], ["Mo", 1.291, 3.653, 15.41], ["Mo", 9.031, 6.384, 15.373], ["Mo", 6.449, 1.797, 15.435], ["Mo", 6.461, 4.554, 15.367], ["Mo", 3.848, 0.002, 15.408], ["Mo", 3.842, 2.704, 15.368], ["Mo", 3.848, 5.474, 15.471], ["Mo", 2.569, 1.822, 13.205], ["Mo", 2.574, 4.559, 13.158], ["Mo", 0.002, -0.003, 13.199], ["Mo", 7.721, 2.722, 13.145], ["Mo", 7.716, 5.46, 13.203], ["Mo", 5.15, 0.905, 13.146], ["Mo", 5.145, 3.638, 13.227], ["Mo", 5.134, 6.37, 13.159], ["Mo", 3.857, 2.731, 10.943], ["Mo", 3.857, 5.459, 10.972], ["Mo", 1.285, 0.908, 10.934], ["Mo", 1.287, 3.639, 10.969], ["Mo", 9.006, 6.368, 10.934], ["Mo", 6.433, 1.819, 10.97], ["Mo", 6.43, 4.551, 10.943], ["Mo", 3.858, 0.0, 10.968], ["Mo", 7.371, 3.173, 19.603], ["Mo", 7.525, 5.941, 19.591], ["Mo", 4.839, 1.382, 19.605], ["Mo", 4.959, 6.649, 19.501], ["Mo", 2.186, 2.164, 19.592], ["Mo", 2.373, 4.82, 19.498], ["Mo", 7.404, 0.448, 19.51], ["Mo", 6.185, 2.167, 21.77], ["Mo", 6.139, 4.905, 21.738], ["Mo", 3.575, 0.386, 21.715], ["Mo", 3.622, 3.127, 21.735], ["Mo", 3.558, 5.884, 21.698], ["Mo", 1.042, 1.308, 21.748], ["Mo", 8.734, 4.034, 21.715], ["Mo", 8.713, 6.73, 21.749], ["Mo", 4.874, 1.282, 23.976], ["Mo", 4.876, 4.021, 23.949], ["Mo", 4.877, 6.749, 23.965], ["Mo", 2.302, 2.199, 23.966], ["Mo", 2.305, 4.927, 23.967], ["Mo", 7.452, 0.378, 23.964], ["Mo", 7.459, 3.109, 23.978], ["Mo", 7.451, 5.841, 23.965], ["S", 9.057, 6.287, 17.846], ["S", 2.879, 3.933, 17.175], ["S", 4.762, 1.396, 17.139], ["S", 4.884, 4.012, 19.825], ["S", 1.348, 0.834, 17.848], ["S", 7.388, 3.251, 17.14], ["S", 5.625, 5.874, 17.173]]}, "run_times": ["r²SCAN relaxation of a bulk crystal, in our DFT code (1 atoms): 4 s on 8 vCPUs (AMD EPYC).", "r²SCAN relaxation of the bulk crystals on their common plane lattice, in our DFT code (1 atoms): 9 s on 16 vCPUs (AMD EPYC).", "search for the stack's forms with the learned potentials PET-MAD-XS and PET-MAD, 4 runs (87 atoms): 1,127 to 1,723 s each on 16 vCPUs (AMD EPYC, Intel Xeon).", "r²SCAN relaxation of the stack, in our DFT code, 12 runs (83 to 88 atoms): 382 to 2,325 s each on 16 vCPUs (AMD EPYC, AMD EPYC 9755, Intel Xeon, Intel Xeon 6975P-C).", "r²SCAN single point of a strained bulk crystal, in our DFT code (1 atoms): 15 s on 16 vCPUs (AMD EPYC).", "r²SCAN single point, in our DFT code, 5 runs (42 to 87 atoms): 374 to 2,174 s each on 16 vCPUs (AMD EPYC, AMD EPYC 9755, Intel Xeon, Intel Xeon Platinum 8375C).", "search for the weakest cut with the learned potentials PET-MAD-XS and PET-MAD, 2 runs (86 atoms): 180 to 255 s each on 16 vCPUs (AMD EPYC).", "r²SCAN relaxation of one of the parted halves, in our DFT code, 12 runs (35 to 51 atoms): 55 to 197 s each on 16 vCPUs (AMD EPYC, AMD EPYC 9755, Intel Xeon, Intel Xeon 6975P-C).", "PBEsol relaxation of a bulk crystal, in our DFT code (1 atoms): 6 s on 8 vCPUs (AMD EPYC).", "PBEsol single point, in our DFT code, 3 runs (42 to 86 atoms): 309 to 479 s each on 16 vCPUs (AMD EPYC 9755, AMD EPYC 9R45, Intel Xeon).", "RPBE relaxation of a bulk crystal, in our DFT code (1 atoms): 6 s on 8 vCPUs (AMD EPYC).", "RPBE single point, in our DFT code, 3 runs (42 to 86 atoms): 178 to 461 s each on 16 vCPUs (AMD EPYC, Intel Xeon).", "r²SCAN transmission in our DFT code, 3 runs (165 to 167 atoms): 68 to 71 s each on one H100.", "PBEsol transmission in our DFT code (166 atoms): 72 s on one H100.", "LAK transmission in our DFT code (166 atoms): 100 s on one H100."]}